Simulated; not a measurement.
{"title": "Dissociative adsorption, on bare Si(100), with buckled dimers (p(2×2)): AlEt₃ monomer dissociates at its bond to Et", "sort": "dissociative adsorption", "process": "Steps of this sort occur in chemical vapour and atomic layer deposition. These molecules and this surface are one of many combinations that were calculated for comparison, and need not be a working process.", "equation": "AlEt₃ → AlEt₂* + Et*", "notation": "A star marks what is bound to the surface. Et is ethyl. AlEt₃ arrives as a monomer. Such compounds can form dimers or chains, and the energies leave out what it takes to part those.", "surface": "bare Si(100), with buckled dimers (p(2×2))", "molecules": ["AlEt₃, triethylaluminium"], "series": [{"series": "on several surfaces: AlEt₃ monomer dissociates at its bond to Et", "what_changes": "the surface", "here": "bare Si(100), with buckled dimers (p(2×2))"}, {"series": "on bare Si(100), with buckled dimers (p(2×2)): MEt₃ dissociates at its bond to Et", "what_changes": "the central atom M", "here": "Al (monomer)"}, {"series": "on bare Si(100), with buckled dimers (p(2×2)): AlL₃ dissociates at its bond to L", "what_changes": "the ligand L", "here": "Et (monomer)"}], "method": {"slab": "The slab was cut from the bulk crystal, with 7 atomic layers and an H-capped back. The lowest 2 layers and their H are held. The cell has r²SCAN+rVV10's own lattice constants. The p(2×2) buckling stands in for the real face's closely related c(4×2). For this record DFT relaxed all but the 32 held atoms of the slab's 72 (Si₅₆H₁₆), in a periodic cell of 10.87 by 10.87 Å at 90° (1.18 nm²) that is 27.5 Å high. Any DFT that went into making the slab beforehand, as for its lattice constants, was done in our DFT code, another plane-wave PAW code.", "dft": "Plane-wave PAW DFT in VASP 6.6.1, with a cutoff of 500 eV, a 2×2 mesh of k-points shifted from Γ by 0.5 and 0.5 of a step, Gaussian smearing of 0.01 eV and a dipole correction. Each gas is one molecule in a box, at the same cutoff. The PAW datasets are VASP's Al, C_GW_new, H_GW and Si, whose projectors are applied in real space on slabs. Structures were converged on r²SCAN+rVV10's own forces, to 0.03 eV/Å unless a doubt says otherwise, by our optimiser, in which a learned potential only chooses the next point. Each energy is then a single point from a fresh start, with its total moment held at a whole number. Where a closed shell on a slab had orbitals that polarise easily, or a narrow gap, a start with opposed moments was tried too, and a triplet if that won, if the gap was narrow or, in r²SCAN+rVV10, if one atom had filled and empty levels close together. A molecule with a small gap was tried at other total moments. Other methods began from r²SCAN+rVV10's moments, and on a slab kept an open shell's total. The lowest state is given, and that search can miss a lower one. The values in HSE06-D3(BJ), rev-vdW-DF2 and RPBE are such single points on r²SCAN+rVV10's structures, and not those methods' own minima or saddles. RPBE has no dispersion term, so can put a state that dispersion binds, as it does a large adsorbed molecule, far too high. Short launches in RPBE start each run, seed its spins, and print the charges of r²SCAN+rVV10's orbitals, which they then hold still. Their energies and forces, of which VASP can warn, aren't used.", "search": "Paths were searched with the potential PET-MAD (PET-MAD-S 1.6, learned from r²SCAN without spin), with D3(BJ) added. From 8 choices of reacting atoms it relaxed 274 poses with the bonds half made, tried to climb from 33 of them to saddles, and drove the bonds from 20 other starts, and found 25 paths, repeats included. The choices were of these sorts: with the molecule's Al brought to a Si atom bonded to three Si, and its C to a Si atom bonded to three Si, across the bond between those; with the molecule's Al brought to a Si atom bonded to three Si, and its C to a Si atom bonded to three Si. A second learned potential made 171 further searches for saddles and relaxed 200 poses of the adsorbed gas. One of the lowest paths was then tried in DFT. A lower path, or another reaction altogether, may exist. Any barrier between the gas and the path's start wasn't searched for in DFT."}, "known_errors": ["This sort of step missed our check against measurements. Against 2 measured activation energies of water's and methanol's sticking on Si(001), with zero-point terms added, r²SCAN+rVV10 was off by 0.45 eV on average (123% of their mean size), and too low in each. On the same structures the error was 0.27 eV (74%) in HSE06-D3(BJ), 0.33 eV (92%) in rev-vdW-DF2, 0.15 eV (40%) in RPBE. An apparent activation energy of sticking is only a rough measure of the saddle's energy from the gas. No precursor was checked. These checks, and any counts of repeated searches, are from calculations in our DFT code, another code. On our DFT code's structures for 81 cases, VASP's barriers and energies differed from that code's by a mean 0.016 eV in r²SCAN+rVV10 (1.4% of their mean size), by 0.009 eV or less in HSE06-D3(BJ) and RPBE (under 1%), and by 0.031 eV in rev-vdW-DF2 (3%). In the 38 quickest of 64 cases that were repeated whole, r²SCAN+rVV10's values differed by a median 0.013 eV (1%). But three of those searches ended with another path or site, and had values up to fourfold, or 1.5 eV, apart.", "In 97 random steps of this kind, searched with one potential, a second search with twice the tries found a path more than 0.1 eV lower, or one with no barrier, in 16, where barriers averaged 0.9 eV. Three slower ones hadn't ended, and neither search can find a mechanism that wasn't among its routes.", "In our DFT code, a finer k-mesh moved barriers and reaction energies by under 0.01 eV on average (under 1%), and by 0.17 eV at most.", "Energies are electronic ones, extrapolated to no smearing, with no zero-point, thermal or entropy terms and no spin–orbit coupling. They hold for this slab and coverage, and the slab's size wasn't varied for this case."], "reacting_bonds": {"site_and_mechanism": "with the molecule's Al brought to a Si atom bonded to three Si, and its C to a Si atom bonded to three Si, across the bond between those", "bonds_to_form": ["Al73–Si50", "C82–Si53"], "bonds_to_break": ["Al73–C82"], "bonds_free_to_break_or_stay": ["Si50–Si53"]}, "outcome": "No barrier was found along this path. DFT followed it downhill to the reacted state. It starts 0.44 eV below the reactants apart, with the gas's nearest atom 3.4 Å from one of the surface's. The gas can also stay whole, as the adsorbed complex, and the barrier from that is unknown.", "values": [{"quantity": "barrier from the path's start to its end", "definition": "No saddle was found, in r²SCAN+rVV10. The other methods didn't test that.", "eV": {"r²SCAN+rVV10": 0.0}}, {"quantity": "adsorption energy", "definition": "The energy of the adsorbed complex less that of the reactants apart. It's negative where the gas binds, before it reacts. Only places near the reacting sites were searched.", "eV": {"r²SCAN+rVV10": -1.46, "HSE06-D3(BJ)": -1.52, "rev-vdW-DF2": -1.4, "RPBE": -0.12}, "agreement": "The slab's 3 methods with dispersion agree on the sign, and span 0.12 eV, or 8% of r²SCAN+rVV10's value. RPBE, without dispersion, has the same sign as r²SCAN+rVV10."}, {"quantity": "reaction energy", "definition": "The energy of the path's end less that of the reactants apart. It's negative where the step releases energy. The product is the minimum in which this path ends, and may not be the lowest.", "eV": {"r²SCAN+rVV10": -3.01, "HSE06-D3(BJ)": -3.16, "rev-vdW-DF2": -2.81, "RPBE": -1.65}, "agreement": "The slab's 3 methods with dispersion agree on the sign, and span 0.35 eV, or 12% of r²SCAN+rVV10's value. RPBE, without dispersion, has the same sign as r²SCAN+rVV10."}, {"quantity": "reaction energy to the lowest product found", "definition": "The same equation's energy, to the lowest product of a separate search over sites and conformers, which a learned potential proposed and DFT relaxed. No path to that product was calculated. This case's series take this value. Its route or site, before it relaxed: with the molecule's Al brought to a Si atom bonded to three Si, and its C to a Si atom bonded to three Si, across the bond between those. In it Si49 is bonded to Si48, Si52, Si41 and Al73; Si52 is bonded to C82, Si44, Si43 and Si49; Al73 is bonded to C75, C89, Si49 and Si56; C82 is bonded to H86, H87, C81 and Si52.", "eV": {"r²SCAN+rVV10": -3.32, "HSE06-D3(BJ)": -3.41, "rev-vdW-DF2": -3.11, "RPBE": -1.71}, "agreement": "The slab's 3 methods with dispersion agree on the sign, and span 0.30 eV, or 9% of r²SCAN+rVV10's value. RPBE, without dispersion, has the same sign as r²SCAN+rVV10."}], "notes": ["HSE06-D3(BJ)'s exact exchange is on VASP's coarser grid (PRECFOCK = Fast). "], "states": {"about": "All of these are r²SCAN+rVV10's, unless a key names another method. An atom's number is its place in the cell, and a bonded neighbour is any atom within about 1.3 times the sum of the covalent radii, which at a saddle can be a mere contact. Energies count from the surface before the step, with any arriving gas far away. A slab's gap and edges are those of the whole thin slab at its k-points, surface states and underside included, so they aren't the material's own. Those points omit Γ, so they can overstate even the slab's gap, and serve only to compare states. Where a molecule has no bound empty level, its LUMO is a state of its box. The dipole is the whole cell's, and is positive where its positive end is on top. Bader's charges are left out where their basins were doubtful, and on a slab with covalent bonds between like atoms, where their signs can mislead. Hirshfeld's are on another scale, and are usually several times smaller. ", "in_order": [{"state": "the surface before the step", "is": "a minimum", "lengths_Å": {"Si50–Si53": 2.34}, "bonded_neighbours_Å": {"Si50": "Si53 2.34, Si42 2.38, Si41 2.38", "Si53": "Si44 2.33, Si45 2.33, Si50 2.34"}, "hirshfeld_charges_e": {"Si50": -0.08, "Si53": 0.1}, "gap_eV": {"r²SCAN+rVV10": 0.44, "HSE06-D3(BJ)": 0.8}, "band_edges_from_the_vacuum_eV": {"r²SCAN+rVV10": {"highest_filled": -5.35, "lowest_empty": -4.9}, "HSE06-D3(BJ)": {"highest_filled": -5.5, "lowest_empty": -4.7}}, "dipole_e_Å": -0.22}, {"state": "the arriving gas", "is": "a molecule of AlC₆H₁₅", "lengths_Å": {"Al73–C82": 1.96}, "bonded_neighbours_Å": {"Al73": "C82 1.96, C89 1.96, C75 1.96", "C82": "H87 1.10, H86 1.10, C81 1.53, Al73 1.96"}, "hirshfeld_charges_e": {"Al73": 0.56, "C82": -0.22}, "homo_lumo_gap_eV": {"r²SCAN+rVV10": 5.05, "HSE06-D3(BJ)": 5.73}}, {"state": "the adsorbed complex", "is": "a minimum off the path, the lowest that was found with the gas whole, which may lie at another site", "energy_eV": -1.46, "lengths_Å": {"Al73–C82": 2.02, "Al73–Si50": 2.56, "H78–Si53": 1.92}, "bonded_neighbours_Å": {"Si50": "Si41 2.36, Si42 2.36, Si53 2.36, Al73 2.56", "Si53": "Si44 2.33, Si45 2.34, Si50 2.36", "Al73": "C89 1.99, C75 2.01, C82 2.02, Si50 2.56", "H78": "C74 1.15", "C82": "H86 1.10, H87 1.13, C81 1.52, Al73 2.02"}, "hirshfeld_charges_e": {"Si50": -0.02, "Si53": 0.13, "Al73": 0.34, "H78": 0.0, "C82": -0.18}, "gap_eV": {"r²SCAN+rVV10": 0.62, "HSE06-D3(BJ)": 0.99}, "dipole_e_Å": -0.11}, {"state": "the path's start", "is": "no minimum, but the point from which DFT's free relaxation began, as the potential's search placed it", "energy_eV": -0.44, "lengths_Å": {"Al73–Si50": 4.07, "C82–Si53": 4.1, "Al73–C82": 1.97, "Si50–Si53": 2.35}}, {"state": "the path's end", "is": "a minimum", "energy_eV": -3.01, "lengths_Å": {"Al73–Si50": 2.45, "C82–Si53": 1.91, "Al73–C82": 3.96, "Si50–Si53": 2.42}, "bonded_neighbours_Å": {"Si50": "Si42 2.36, Si41 2.36, Si53 2.42, Al73 2.45", "Si53": "C82 1.91, Si44 2.37, Si45 2.37, Si50 2.42", "Al73": "C75 1.96, C89 1.96, Si50 2.45", "C82": "H87 1.10, H86 1.10, C81 1.53, Si53 1.91"}, "hirshfeld_charges_e": {"Si50": -0.05, "Si53": 0.11, "Al73": 0.42, "C82": -0.15}, "gap_eV": {"r²SCAN+rVV10": 0.64, "HSE06-D3(BJ)": 1.0}, "dipole_e_Å": 0.24}]}, "structures": {"about": "Positions in Å of the reacting groups and the atoms that hold them, with the vacuum along +z. The slab is periodic in its plane, so two bonded atoms may be printed a cell apart. The minima and saddles are r²SCAN+rVV10's.", "the path's start": "Si41 4.24 6.79 13.79; Si42 6.80 9.35 13.78; Si44 6.65 4.06 13.77; Si45 9.52 6.93 13.77; Si50 5.90 7.69 15.26; Si53 7.48 6.10 14.53; Al73 7.10 6.53 18.97; C74 8.53 9.06 19.62; C75 7.18 8.34 19.73; H76 8.82 9.23 18.58; H77 8.53 10.04 20.12; H78 9.34 8.48 20.08; H79 6.38 8.97 19.32; H80 6.91 8.23 20.79; C81 8.68 4.14 18.17; C82 8.76 5.65 18.40; H83 9.58 3.73 17.71; H84 8.54 3.61 19.12; H85 7.83 3.86 17.54; H86 9.53 5.88 19.15; H87 9.15 6.16 17.50; C88 4.20 6.22 19.60; C89 5.45 5.47 19.12; H90 4.37 6.72 20.55; H91 3.90 6.99 18.89; H92 3.34 5.55 19.73; H93 5.25 4.94 18.18; H94 5.69 4.66 19.83", "the path's end": "Si41 4.20 6.75 13.70; Si42 6.85 9.40 13.67; Si44 6.68 4.14 13.76; Si45 9.44 6.92 13.74; Si50 5.97 7.65 14.98; Si53 7.67 5.92 14.96; Al73 5.33 8.17 17.28; C74 6.98 10.69 17.47; C75 5.96 9.80 18.19; H76 6.57 11.07 16.52; H77 7.27 11.56 18.07; H78 7.90 10.14 17.24; H79 5.06 10.38 18.43; H80 6.35 9.50 19.17; C81 7.82 6.49 17.82; C82 8.17 5.46 16.74; H83 8.29 6.25 18.79; H84 8.14 7.50 17.55; H85 6.74 6.48 18.01; H86 9.26 5.31 16.73; H87 7.72 4.50 16.99; C88 2.56 7.45 17.43; C89 3.92 7.02 18.02; H90 2.30 8.48 17.71; H91 2.55 7.41 16.34; H92 1.74 6.82 17.78; H93 4.11 5.97 17.76; H94 3.89 7.07 19.11"}, "run_times": ["search for the step's paths with the learned potential PET-MAD and D3(BJ) (94 atoms): 2,822 s on 16 vCPUs (Intel Xeon).", "first guesses at the step's saddles with the learned potential PET-MAD and D3(BJ) (94 atoms): 260 s on 16 vCPUs (Intel Xeon).", "searches for saddles and their ends with a learned potential, and not DFT, 3 runs (94 atoms): 20 to 368 s each on one shared H100.", "turning groups about their bonds, with no energies: 3 s on 4 vCPUs (AMD EPYC).", "relaxations with a learned potential, and not DFT, 2 runs (94 atoms): 35 to 50 s each on one shared H100.", "checks of the proposed structures with the learned potential PET-MAD and D3(BJ), 2 runs (94 atoms): 15 to 152 s each on 8 vCPUs (AMD EPYC, Intel Xeon).", "r²SCAN+rVV10 relaxation in VASP, with the learned potential PET-MAD choosing the steps, 8 runs (72 to 94 atoms): 479 to 1,341 s each on 32 vCPUs (AMD EPYC, Intel Xeon).", "r²SCAN+rVV10 single point in VASP, after a rough start in RPBE, 10 runs (72 to 94 atoms): 548 to 1,637 s each on 32 vCPUs (AMD EPYC, Intel Xeon).", "r²SCAN+rVV10 relaxation of a molecule in VASP, with the learned potential PET-MAD choosing the steps, 2 runs (22 atoms): 1,696 to 2,821 s each on 8 vCPUs (AMD EPYC).", "r²SCAN+rVV10 single point of a molecule in VASP, after a rough start in RPBE (22 atoms): 206 s on 8 vCPUs (AMD EPYC).", "r²SCAN+rVV10 search for saddles and their ends in VASP, with the learned potential PET-MAD choosing the steps (94 atoms): 2,369 s on 32 vCPUs (Intel Xeon).", "search for the lowest product with the learned potential PET-MAD and D3(BJ) (94 atoms): 343 s on 16 vCPUs (Intel Xeon).", "rev-vdW-DF2 single point in VASP, after a rough start in RPBE, 4 runs (72 to 94 atoms): 751 to 1,057 s each on 16 vCPUs (AMD EPYC, Intel Xeon).", "RPBE single point in VASP, after a rough start in RPBE, 4 runs (72 to 94 atoms): 162 to 684 s each on 16 vCPUs (AMD EPYC, Intel Xeon).", "HSE06-D3(BJ) single point in VASP, after a rough start in RPBE, 4 runs (72 to 94 atoms): 602 to 1,452 s each on 32 vCPUs (AMD EPYC, Intel Xeon).", "rev-vdW-DF2 single point of a molecule in VASP, after a rough start in RPBE (22 atoms): 99 s on 8 vCPUs (AMD EPYC).", "RPBE single point of a molecule in VASP, after a rough start in RPBE (22 atoms): 57 s on 8 vCPUs (AMD EPYC).", "HSE06-D3(BJ) single point of a molecule in VASP, after a rough start in RPBE (22 atoms): 80 s on 8 vCPUs (AMD EPYC).", "r²SCAN+rVV10 force constants by finite differences in VASP, 3 runs (72 to 94 atoms): 1,862 to 15,675 s each on 32 vCPUs (AMD EPYC, Intel Xeon).", "r²SCAN+rVV10 force constants by finite differences in VASP (22 atoms): 5,196 s on 8 vCPUs (AMD EPYC)."]}